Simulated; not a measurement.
{"formula": "C12H8P8", "space_group": "P-1", "property": "orbital make-up of the electronic states", "method": {"name": "r²SCAN+rVV10, with Löwdin's projections of the states", "program": "our DFT code", "known_error": "In our tests on 61 crystals, our DFT code and VASP agreed within 0.05 eV on a centre and 1 point on a share nine times in ten, but another choice of orbitals often changes a share by 10 to 60% of itself, and typically moves a centre by 0.1 eV, or by 0.3 for an early metal's d and 0.7 for a metal's p."}, "notes": ["Our DFT code projects the states on free atoms' orbitals, made orthogonal by Löwdin's method, and our own script averages over energy, so counts and shares are approximate.", "A shell's centre is the mean energy of the middle 80% of its filled states, over all its element's atoms, and its marks are the means around their 10% and 90% points. Its count includes its share of the bonds, so a formally empty shell has one too.", "Energies are from the valence-band top, and states are counted down to −12 eV, or −17 for C 2p and P 3p. A shell may have gaps between its marks, so its centre is a mean and needn't be a level. Weight in a distant band can pull a mark far out, and the centre too.", "The shares of the highest filled and the lowest empty state are means over any states that are degenerate with them. Those within 0.3 eV can differ, since a flatter band nearby can outweigh that state.", "The rest of the states lies in shells that aren't named, such as most elements' outer s, or in no orbital, as between the atoms.", "The remaining notes are on the crystal's structure and ground state.", "In a crystal of molecules, the gap in r²SCAN+rVV10 was typically 35 to 45% narrower than by G₀W₀ in our tests."], "structure": {"cell": {"a": 7.735, "b": 9.922, "c": 10.523, "alpha": 87.45, "beta": 76.21, "gamma": 81.11}, "sites": [["C", "2i", 0.0055, 0.1797, 0.0559], ["C", "2i", 0.0391, 0.2944, 0.9786], ["C", "2i", 0.1133, 0.1326, 0.1423], ["C", "2i", 0.161, 0.519, 0.6723], ["C", "2i", 0.1795, 0.363, 0.9874], ["C", "2i", 0.1962, 0.3788, 0.6514], ["C", "2i", 0.2547, 0.2027, 0.1525], ["C", "2i", 0.2864, 0.318, 0.0746], ["C", "2i", 0.2956, 0.588, 0.6926], ["C", "2i", 0.3659, 0.3071, 0.6517], ["C", "2i", 0.467, 0.5178, 0.689], ["C", "2i", 0.4965, 0.6226, 0.3309], ["H", "2i", 0.0452, 0.6693, 0.0885], ["H", "2i", 0.0285, 0.5745, 0.6724], ["H", "2i", 0.1054, 0.8728, 0.9502], ["H", "2i", 0.0911, 0.3253, 0.6354], ["H", "2i", 0.205, 0.4523, 0.9268], ["H", "2i", 0.2692, 0.6971, 0.7086], ["H", "2i", 0.3953, 0.3722, 0.0815], ["H", "2i", 0.4271, 0.4266, 0.3003], ["P", "2i", 0.0738, 0.9799, 0.2419], ["P", "2i", 0.1653, 0.0598, 0.4043], ["P", "2i", 0.2719, 0.7163, 0.3373], ["P", "2i", 0.3024, 0.8691, 0.4764], ["P", "2i", 0.3231, 0.8381, 0.1525], ["P", "2i", 0.3929, 0.1424, 0.2685], ["P", "2i", 0.4142, 0.1228, 0.6286], ["P", "2i", 0.4541, 0.0506, 0.8257]], "relaxed_in": "r²SCAN+rVV10", "starting_structure": "a measured one from the Crystallography Open Database"}, "values": {"filled_shells": {"C 2p": {"electrons_per_atom": 3.1, "centre_eV": -5.43, "lower_mark_eV": -11.7, "upper_mark_eV": -1.5}, "H 1s": {"electrons_per_atom": 0.7, "centre_eV": -6.1, "lower_mark_eV": -10.0, "upper_mark_eV": -3.3}, "P 3p": {"electrons_per_atom": 3.3, "centre_eV": -3.12, "lower_mark_eV": -9.2, "upper_mark_eV": -0.4}}, "shares_within_0.3_eV_of_the_valence_band_top_percent": {"P 3p": 86, "C 2p": 5, "the rest": 9}, "shares_within_0.3_eV_of_the_conduction_band_bottom_percent": {"P 3p": 48, "C 2p": 36, "the rest": 16}, "shares_of_the_highest_filled_state_percent": {"P 3p": 88, "C 2p": 3, "the rest": 9}, "shares_of_the_lowest_empty_state_percent": {"P 3p": 51, "C 2p": 34, "the rest": 16}}, "ground_state": {"method": "r²SCAN+rVV10", "program": "our DFT code", "energy_above_hull_meV_per_atom": 152, "magnetic_order": "none"}, "run_times": {"this_property": ["Our DFT code, r²SCAN+rVV10 single point with density of states (56 atoms, 36 k-points, 288-point k-mesh for the density of states): 2.9 min on 16 vCPUs (AMD EPYC)."]}}